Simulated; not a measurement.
{"formula": "CrTaO4", "space_group": "C2/m", "property": "orbital make-up of the electronic states", "method": {"name": "r²SCAN+U (U = 1 eV on Cr), with Löwdin's projections of the states", "program": "our DFT code", "known_error": "In our tests on eleven compounds of Cr to Ni, VASP's U, which acts on other orbitals than our DFT code's, gave the d states 1 to 9 points more of the valence edge, in one made the lowest empty state another band's, and moved the d states' centre up by up to 0.4 eV and the anion's p down by up to 0.6 in the five where those were compared, while another choice of orbitals often changes a share by 10 to 60% of itself."}, "notes": ["Our DFT code projects the states on free atoms' orbitals, made orthogonal by Löwdin's method, and our own script averages over energy, so counts and shares are approximate.", "A shell's centre is the mean energy of the middle 80% of its filled states, over all its element's atoms, and its marks are the means around their 10% and 90% points. Its count includes its share of the bonds, so a formally empty shell has one too.", "What a shell has below the lowest energy that is counted, as in the 2s bands of N, O and F, is left out, so its count can be short.", "Energies are from the valence-band top, and states are counted down to −12 eV. A shell may have gaps between its marks, so its centre is a mean and needn't be a level. Weight in a distant band can pull a mark far out, and the centre too.", "The U lowers the filled states of the shell that it acts on and raises the empty ones, so these figures depend on its size.", "The shares of the highest filled and the lowest empty state are means over any states that are degenerate with them. Those within 0.3 eV can differ, since a flatter band nearby can outweigh that state.", "The rest of the states lies in shells that aren't named, such as most elements' outer s, or in no orbital, as between the atoms. Most metals' empty p shells aren't projected on, so their neighbours' counts and shares take in part of that weight.", "These states are calculated without spin–orbit coupling, which would split Ta 5d.", "The remaining notes are on the crystal's structure and ground state.", "In our tests on oxides, the gap in r²SCAN with a U missed measured ones by 0.5 eV on average, and was about as often too wide as too narrow.", "r²SCAN+U can choose the wrong magnetic order, or give one to a crystal that really has none."], "caution": "The crystal's structure or ground state is in some doubt; see the notes after the results.", "values": {"filled_shells": {"Cr 3d": {"electrons_per_atom": 4.0, "centre_eV": -2.42, "lower_mark_eV": -5.6, "upper_mark_eV": -0.4}, "Ta 5d": {"electrons_per_atom": 2.4, "centre_eV": -4.77, "lower_mark_eV": -6.3, "upper_mark_eV": -2.3}, "O 2p": {"electrons_per_atom": 4.9, "centre_eV": -3.71, "lower_mark_eV": -6.0, "upper_mark_eV": -1.7}}, "shares_within_0.3_eV_of_the_valence_band_top_percent": {"Cr 3d": 59, "O 2p": 33, "Ta 5d": 4, "the rest": 3}, "shares_within_0.3_eV_of_the_conduction_band_bottom_percent": {"Cr 3d": 69, "O 2p": 10, "Ta 5d": 9, "the rest": 12}, "shares_of_the_highest_filled_state_percent": {"Cr 3d": 57, "O 2p": 37, "Ta 5d": 3, "the rest": 2}, "shares_of_the_lowest_empty_state_percent": {"Cr 3d": 71, "Ta 5d": 10, "O 2p": 9, "the rest": 11}}, "structure": {"cell": {"a": 12.336, "b": 3.877, "c": 6.581, "beta": 107.75}, "sites": [["Cr", "4i", 0.2034, 0, 0.3179], ["Ta", "4i", 0.1053, 0, 0.7269], ["O", "4i", 0.0552, 0, 0.3656], ["O", "4i", 0.1423, 0, 0.0137], ["O", "4i", 0.2602, 0, 0.6445], ["O", "4i", 0.364, 0, 0.301]], "relaxed_in": "r²SCAN+U (U = 1 eV on Cr)", "starting_structure": "a calculated one from the Alexandria database"}, "ground_state": {"method": "r²SCAN+U", "program": "our DFT code", "energy_above_hull_meV_per_atom": 16, "magnetic_order": "antiferromagnetic"}, "notes_on_the_results": {"notes": ["The remaining notes are on the crystal's structure and ground state.", "The crystal lies 16 meV per atom above another structure of this formula, one from the Materials Project in space group I4_1md."]}, "run_times": {"this_property": ["Our DFT code, r²SCAN+U single point with density of states (24 atoms, 7×7×7 k-mesh, 15×15×15 k-mesh for the density of states, spin-polarised): 4.0 min on 16 vCPUs (AMD EPYC)."]}}